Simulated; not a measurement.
{"formula": "SnS", "space_group": "Fm-3m", "property": "phonon-limited electrical resistivity", "method": {"name": "An attempt at harmonic phonons and their coupling to the electrons by linear response in r²SCAN, without spin–orbit coupling", "program": "dft", "known_error": "In our tests it gave 0.35 to 1.6 times the measured resistivities of 37 compounds, and typically 0.85 times."}, "notes": ["The remaining notes are on the crystal's structure and ground state.", "The ground state's two gaps alone don't show whether spin–orbit coupling has inverted the bands."], "caution": "Some of these results are doubtful; see the notes after them.", "values": {"resistivity_300K_microohm_cm": null}, "structure": {"cell": {"a": 5.811}, "sites": [["Sn", "4a", 0, 0, 0], ["S", "4b", 0.5, 0.5, 0.5]], "relaxed_in": "r²SCAN", "starting_structure": "a calculated one from the Materials Project"}, "ground_state": {"method": "r²SCAN", "program": "dft", "energy_above_hull_meV_per_atom": 96, "magnetic_order": "none"}, "notes_on_the_results": {"notes": ["With spin–orbit coupling the ground state has a gap, so the real crystal may be no metal, though it's calculated as one here.", "No value is given. On its mesh of k-points, and without spin–orbit coupling, r²SCAN gives it a gap of about 0.8 eV, so the linear response wasn't started. The crystal may be a semiconductor, or a semimetal whose small pockets that mesh misses.", "The remaining notes are on the crystal's structure and ground state.", "The crystal lies 96 meV per atom above another structure of this formula, a measured one (COD 8104281) in space group Pnma.", "The ground state's bands, in r²SCAN, touch or overlap only slightly, and that functional can close a real gap."]}, "run_times": {"this_property": ["r²SCAN single point (2 atoms, 6×6×6 k-mesh): 3 s on 4 vCPUs (AMD EPYC).", "r²SCAN relaxation, 2 runs (2 atoms, 4 steps): 5 s (7×7×7 k-mesh) and 5 s (9×9×9 k-mesh) on 4 vCPUs (AMD EPYC).", "Together these used 52 vCPU-seconds."]}}